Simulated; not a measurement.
{"formula": "Co2NiIr2", "space_group": "P-1", "property": "orbital make-up of the electronic states", "method": {"name": "r²SCAN, with Löwdin's projections of the states", "program": "our DFT code", "known_error": "In our tests on 61 crystals, our DFT code and VASP agreed within 0.05 eV on a centre and 1 point on a share nine times in ten, but another choice of orbitals often changes a share by 10 to 60% of itself, and typically moves a centre by 0.1 eV, or by 0.3 for an early metal's d and 0.7 for a metal's p."}, "notes": ["Our DFT code projects the states on free atoms' orbitals, made orthogonal by Löwdin's method, and our own script averages over energy, so counts and shares are approximate.", "A shell's centre is the mean energy of the middle 80% of its filled states, over all its element's atoms, and its marks are the means around their 10% and 90% points. Its count includes its share of the bonds, so a formally empty shell has one too.", "Energies are from the Fermi level, and states are counted down to −12 eV. A shell may have gaps between its marks, so its centre is a mean and needn't be a level. Weight in a distant band can pull a mark far out, and the centre too.", "Densities of states are of both spins, and are converged to about 5%, except beside narrow peaks and in dips. Those at the Fermi level are averaged over about 0.1 eV, so beside a steep edge they take in its tail.", "The rest of the states lies in shells that aren't named, such as most elements' outer s, or in no orbital, as between the atoms. Most metals' empty p shells aren't projected on, so their neighbours' counts and shares take in part of that weight.", "These states are calculated without spin–orbit coupling, which would split Ir 5d.", "The remaining notes are on the crystal's structure and ground state.", "r²SCAN puts the magnetic metals Cr, Fe and Co too low in energy beside many of their compounds, so one that has been made can seem unstable, most of all where that element is among its competing phases.", "r²SCAN can give a metal moments that are too large, or that the real one lacks, and can choose the wrong order."], "values": {"filled_shells": {"Co 3d": {"electrons_per_atom": 7.7, "centre_eV": -2.78, "lower_mark_eV": -5.1, "upper_mark_eV": -0.7}, "Ni 3d": {"electrons_per_atom": 8.8, "centre_eV": -2.29, "lower_mark_eV": -4.4, "upper_mark_eV": -0.8}, "Ir 5d": {"electrons_per_atom": 8.0, "centre_eV": -3.82, "lower_mark_eV": -6.4, "upper_mark_eV": -0.8}}, "states_at_the_fermi_level_per_eV_per_atom": 0.96, "mean_states_per_eV_per_atom_in_ranges_from_the_fermi_level": {"−1.5 to 0 eV": 1.29, "−0.3 to 0 eV": 1.03, "0 to 0.3 eV": 0.9, "0 to 1.5 eV": 1.01}, "shares_at_the_fermi_level_percent": {"Co 3d": 38, "Ir 5d": 36, "Ni 3d": 18, "the rest": 7}, "states_at_the_fermi_level_per_eV_per_atom_of_its_element": {"Co 3d": 0.92, "Ni 3d": 0.86, "Ir 5d": 0.87}}, "structure": {"cell": {"a": 4.537, "b": 4.941, "c": 6.109, "alpha": 104.28, "beta": 111.12, "gamma": 90.16}, "sites": [["Co", "2i", 0.0179, 0.4538, 0.2034], ["Co", "2i", 0.3839, 0.3629, 0.6032], ["Ni", "2i", 0.4151, 0.2658, 0.0027], ["Ir", "2i", 0.1918, 0.9445, 0.1959], ["Ir", "2i", 0.2202, 0.8535, 0.6078]], "relaxed_in": "r²SCAN", "starting_structure": "a calculated one from the Alexandria database"}, "ground_state": {"method": "r²SCAN", "program": "our DFT code", "energy_above_hull_meV_per_atom": 42, "magnetic_order": "ferromagnetic"}, "notes_on_the_results": {"notes": ["Within 1.5 eV of the Fermi level the density of states, per eV and atom and averaged over about 0.1 eV, is highest (1.69) at the lower end of that range. Within 1.5 eV of the Fermi level it is lowest (0.62) at the upper end of that range."]}, "run_times": {"this_property": ["Our DFT code, r²SCAN single point with density of states (10 atoms, 504 k-points, 2,688-point k-mesh for the density of states, spin-polarised): 4.5 min on 16 vCPUs (AMD EPYC)."]}}